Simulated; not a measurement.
{"conductor": "Ir (fcc)", "boundary": "Σ5 (001) twist boundary", "disorientation_deg": 36.9, "guest": "Sn", "series": ["The resistance that guests add to the Σ5 (001) twist boundary of Ir (fcc)", "The resistance that Sn adds to conductors' grain boundaries"], "method": "Landauer transmission at zero bias between two semi-infinite perfect crystals, from plane-wave PAW DFT in our DFT code, in r²SCAN, PBEsol, LAK (the meta-GGA of Lebeda, Aschebrock and Kümmel) and PBEsol+SOC (with spin–orbit coupling), all on one structure. The junction's potential comes from a slab of 140 atoms, with about 15 Å or more of each crystal, k-points that span 38 Å or more, a Gaussian smearing of 0.1 eV and no search for lower electronic states. Each crystal's potential comes from a bulk run of its own. The plane waves fade out smoothly around 570 eV in r²SCAN, 330 eV in PBEsol, 570 eV in LAK and 330 eV in PBEsol+SOC. The conductance per area, G, is averaged over the electrons' energies at 300 K, with the atoms at rest, and is summed over 734 inequivalent k-points in r²SCAN, which the program refined. With G₁ and G₂ the perfect crystals' ballistic conductances, the specific resistance is 1/G − (1/G₁ + 1/G₂)/2, a formula that takes the arriving electrons' directions to be randomised. 1 fΩ m² is 10⁻¹⁵ Ω m². Those sizes and methods are of the cell with 2.71 guests per nm². The clean boundary has the same cutoffs, in its own repeat.", "structure_found_by": "The clean boundary is flat, ordered and at 0 K. 1,067 trials on interatomic potentials, ranked by the learned potential PET-MAD, proposed its forms. r²SCAN relaxed the best in a periodic bicrystal, whose boundaries are about 14 Å apart, and this is the lowest that ended soundly, or the simplest that ties with it. It was then set between two perfect crystals at r²SCAN's lattice, which were held at the offset of that bicrystal's grains, and r²SCAN relaxed the 23 Å between them again, in a slab with about 7 Å or more of each. At 1.35 guests per nm², a learned potential proposed the guest's sites, r²SCAN relaxed 7 of them, and the lowest sound one was taken. Each denser cell starts from that site in a smaller repeat, with no new search, so it needn't be the lowest form at its coverage, and whether it would form wasn't calculated. Every cell was relaxed as a bicrystal with guests at one of its two boundaries, whose grains could part and slide, and then between perfect crystals as the clean one was. The guests are an ordered array, and not a random one. The dilute guest had no moment over 0.1 μB, so no cell has spin.", "tests": "On 15 ordered grain boundaries in 11 conductors, 25 Å of each crystal in the slab changed the resistance by at most 0.5%. Relaxing a region about 10 Å thicker around each of those boundaries changed its resistance by at most 2%. As a second code, SIESTA with TBtrans repeated 200 of our smaller ordered boundaries in PBEsol, on the same structures and by the same formula. Of those, 95 had a guest, and 183 were drawn at random. It gave no result on 2 more. Our DFT code's whole resistance differed from SIESTA's by a median 1.3%, and by at most 20%. In seven null tests, in which the guest was the host's own atom in a shaken supercell, the resistance came within 1.5% of the clean boundary's, and our margin for a real change is twice that. Without the refined run, what the guests add in the main method moved by a median 0.2% of the clean boundary's resistance, and by at most 3%, in 51 cells of 19 cases. A null test at copper's coherent twin was then 3.6% off, so without that run the margin is 7% at a boundary that reflects under a tenth.", "lab_check": "We found no usable measurement of what a known amount of an impurity adds to a boundary's resistance. On elemental metals' clean boundaries this method missed its lab check, as in earlier studies, since real polycrystals resisted up to several times as much.", "the_dilute_site": {"about": "In r²SCAN, PBEsol and RPBE, on r²SCAN's structures, scaled to each method's lattice, at a fixed length and at 0 K. A negative energy favours the boundary over the guest's lowest site in the bulk. In 20 tests, twice the area moved such an energy by about 0.04 eV on average (3 to 6% of the mean size), and by 0.2 eV at most. The lab check above isn't of these energies.", "sort": "in place of Ir", "distance_from_the_boundary's_plane_A": 0.85, "segregation_energy_eV": {"r²SCAN": -0.86, "PBEsol": -0.93, "RPBE": -0.86}}, "by_coverage": [{"guests_per_nm2": 1.35, "guests'_spacing_along_their_rows_and_between_those_A": [8.6, 8.6], "doubts": ["Some of these results are doubtful; see the notes after them."], "results": {"r²SCAN": {"specific_resistance_fOhm_m2": 0.74, "conductance_per_fOhm_m2": 0.8109, "perfect_crystal's_ballistic_conductance_per_fOhm_m2": 2.03, "percent_of_channels_reflected": 60.0, "percent_that_must_reflect_for_want_of_a_channel_at_the_same_wavevector_of_this_cell": 3.0, "program's_estimate_of_the_k_sum's_error_in_the_conductance_percent": 0.7}, "PBEsol": {"specific_resistance_fOhm_m2": 0.726, "conductance_per_fOhm_m2": 0.8223, "perfect_crystal's_ballistic_conductance_per_fOhm_m2": 2.04, "percent_of_channels_reflected": 59.7, "percent_that_must_reflect_for_want_of_a_channel_at_the_same_wavevector_of_this_cell": 3.0, "program's_estimate_of_the_k_sum's_error_in_the_conductance_percent": 0.6}, "LAK": {"specific_resistance_fOhm_m2": 0.777, "conductance_per_fOhm_m2": 0.782, "perfect_crystal's_ballistic_conductance_per_fOhm_m2": 1.99, "percent_of_channels_reflected": 60.8, "percent_that_must_reflect_for_want_of_a_channel_at_the_same_wavevector_of_this_cell": 3.0, "program's_estimate_of_the_k_sum's_error_in_the_conductance_percent": 0.7}, "PBEsol+SOC": {"specific_resistance_fOhm_m2": 0.726, "conductance_per_fOhm_m2": 0.8026, "perfect_crystal's_ballistic_conductance_per_fOhm_m2": 1.92, "percent_of_channels_reflected": 58.3, "percent_that_must_reflect_for_want_of_a_channel_at_the_same_wavevector_of_this_cell": 4.0, "program's_estimate_of_the_k_sum's_error_in_the_conductance_percent": 0.5}}, "clean_boundary's_specific_resistance_fOhm_m2": {"r²SCAN": 0.604, "PBEsol": 0.601, "LAK": 0.623, "PBEsol+SOC": 0.612}, "added_resistance_fOhm_m2": {"r²SCAN": 0.136, "PBEsol": 0.126, "LAK": 0.153, "PBEsol+SOC": 0.114}, "added_as_percent_of_the_clean": {"r²SCAN": 23, "PBEsol": 21, "LAK": 25, "PBEsol+SOC": 19}, "agreement": "All 4 methods with a value have it raise the resistance, by 19% to 25%.", "in_r²SCAN": {"guest's_neighbours_within_1.25_times_its_shortest_bonds_A": {"Ir": [2.8, 2.8, 2.8, 2.8, 2.82, 2.82, 2.82, 2.83, 2.92, 2.92, 2.92, 2.92]}, "widening_over_the_clean_boundary_A": 0.05, "grains'_slide_from_the_start_A": 0.01, "largest_change_in_a_distance_under_3.5_A_from_the_start_A": 0.02, "guest's_Bader_charge_e": 1.11}, "notes_on_the_results": {"doubts": ["In r²SCAN and PBEsol and LAK and PBEsol+SOC this cell or the clean one lacks the second, refined self-consistent run, so their difference is less sure."]}}, {"guests_per_nm2": 2.71, "guests'_spacing_along_their_rows_and_between_those_A": [6.1, 6.1], "doubts": ["Some of these results are doubtful; see the notes after them."], "results": {"r²SCAN": {"specific_resistance_fOhm_m2": 0.924, "conductance_per_fOhm_m2": 0.7056, "perfect_crystal's_ballistic_conductance_per_fOhm_m2": 2.03, "percent_of_channels_reflected": 65.2, "percent_that_must_reflect_for_want_of_a_channel_at_the_same_wavevector_of_this_cell": 7.0, "program's_estimate_of_the_k_sum's_error_in_the_conductance_percent": 0.8}, "PBEsol": {"specific_resistance_fOhm_m2": 0.894, "conductance_per_fOhm_m2": 0.7222, "perfect_crystal's_ballistic_conductance_per_fOhm_m2": 2.04, "percent_of_channels_reflected": 64.6, "percent_that_must_reflect_for_want_of_a_channel_at_the_same_wavevector_of_this_cell": 6.0, "program's_estimate_of_the_k_sum's_error_in_the_conductance_percent": 0.7}, "LAK": {"specific_resistance_fOhm_m2": 0.987, "conductance_per_fOhm_m2": 0.6717, "perfect_crystal's_ballistic_conductance_per_fOhm_m2": 1.99, "percent_of_channels_reflected": 66.3, "percent_that_must_reflect_for_want_of_a_channel_at_the_same_wavevector_of_this_cell": 7.0, "program's_estimate_of_the_k_sum's_error_in_the_conductance_percent": 0.7}, "PBEsol+SOC": {"specific_resistance_fOhm_m2": 0.887, "conductance_per_fOhm_m2": 0.7108, "perfect_crystal's_ballistic_conductance_per_fOhm_m2": 1.92, "percent_of_channels_reflected": 63.0, "percent_that_must_reflect_for_want_of_a_channel_at_the_same_wavevector_of_this_cell": 6.0, "program's_estimate_of_the_k_sum's_error_in_the_conductance_percent": 0.6}}, "clean_boundary's_specific_resistance_fOhm_m2": {"r²SCAN": 0.604, "PBEsol": 0.601, "LAK": 0.623, "PBEsol+SOC": 0.612}, "added_resistance_fOhm_m2": {"r²SCAN": 0.32, "PBEsol": 0.294, "LAK": 0.363, "PBEsol+SOC": 0.275}, "added_as_percent_of_the_clean": {"r²SCAN": 53, "PBEsol": 49, "LAK": 58, "PBEsol+SOC": 45}, "agreement": "All 4 methods with a value have it raise the resistance, by 45% to 58%.", "in_r²SCAN": {"guest's_neighbours_within_1.25_times_its_shortest_bonds_A": {"Ir": [2.79, 2.79, 2.8, 2.8, 2.83, 2.83, 2.84, 2.84, 2.94, 2.94, 2.94, 2.94]}, "widening_over_the_clean_boundary_A": 0.1, "grains'_slide_from_the_start_A": 0.0, "largest_change_in_a_distance_under_3.5_A_from_the_start_A": 0.07, "guest's_Bader_charge_e": 1.1}, "notes_on_the_results": {"doubts": ["In r²SCAN and PBEsol and LAK and PBEsol+SOC this cell or the clean one lacks the second, refined self-consistent run, so their difference is less sure."]}}], "the_boundary": {"about": "In r²SCAN, for the clean boundary in the periodic bicrystal. A bond joins atoms within 3.28 Å. An atom is disturbed if its neighbours lie, as a root mean square, over a tenth of the shortest bond from their places in either grain.", "lattice_constants_A": [3.845, 3.845, 3.845], "energy_J_m2": 1.34, "excess_volume_A3_per_A2": 0.26, "repeat's_area_A2": 37.0, "the_boundary's_plane_is": "no mirror or glide plane", "disturbed_atoms_per_nm2": 27.1, "net_bonds_missing_per_nm2": 21.6, "shortest_distances_A": {"bicrystal": {"Ir–Ir": 2.5}, "bulk": {"Ir–Ir": 2.72}}}, "structure_at_2.71_guests_per_nm2": {"guest's_place_among_the_atoms_between_counted_from_0": 29, "repeat_in_the_plane_A": [[6.0794, 0.0, 0.0], [0.0, 6.0794, 0.0]], "lower_crystal": {"fills_the_heights_below_A": 2.058, "vectors_A": [[-1.2159, 2.4318, 0.0], [-2.4318, -1.2159, 0.0], [1.8238, -0.6079, 1.9225]], "atoms_A": [["Ir", 5.476, 4.255, 6.864]]}, "atoms_between_A": [["Ir", 1.828, 5.472, 3.019], ["Ir", 5.478, 4.255, 3.019], ["Ir", 3.044, 3.039, 3.011], ["Ir", 0.611, 1.823, 3.019], ["Ir", 4.26, 0.605, 3.019], ["Ir", 3.653, 4.864, 4.936], ["Ir", 1.219, 3.647, 4.936], ["Ir", 4.869, 2.43, 4.936], ["Ir", 2.436, 1.214, 4.936], ["Ir", 0.005, -0.001, 4.938], ["Ir", 1.827, 5.459, 6.865], ["Ir", 4.262, 0.618, 6.865], ["Ir", 5.465, 4.256, 6.865], ["Ir", 0.624, 1.821, 6.865], ["Ir", 3.044, 3.038, 6.857], ["Ir", 0.005, -0.001, 8.786], ["Ir", 1.214, 3.656, 8.782], ["Ir", 4.875, 2.421, 8.782], ["Ir", 3.662, 4.869, 8.782], ["Ir", 2.427, 1.208, 8.782], ["Ir", 3.045, 3.038, 10.704], ["Ir", 1.834, 5.456, 10.707], ["Ir", 5.463, 4.249, 10.707], ["Ir", 0.626, 1.827, 10.707], ["Ir", 4.255, 0.62, 10.707], ["Ir", 4.864, 2.491, 12.598], ["Ir", 2.498, 1.218, 12.598], ["Ir", 3.591, 4.857, 12.598], ["Ir", 1.225, 3.584, 12.597], ["Sn", 0.005, -0.003, 12.924], ["Ir", 3.045, 3.035, 14.605], ["Ir", 1.837, 0.611, 14.998], ["Ir", 4.252, 5.458, 14.999], ["Ir", 0.621, 4.242, 14.998], ["Ir", 5.468, 1.827, 14.998], ["Ir", 4.857, 3.645, 16.831], ["Ir", 1.232, 2.424, 16.831], ["Ir", 3.655, 1.221, 16.831], ["Ir", 2.434, 4.847, 16.831], ["Ir", 0.005, -0.005, 16.842], ["Ir", 0.615, 4.244, 18.759], ["Ir", 4.255, 5.464, 18.759], ["Ir", 5.474, 1.824, 18.759], ["Ir", 3.044, 3.034, 18.76], ["Ir", 1.834, 0.604, 18.759], ["Ir", 4.867, 3.649, 20.682], ["Ir", 2.43, 4.856, 20.683], ["Ir", 1.222, 2.419, 20.683], ["Ir", 3.66, 1.212, 20.683], ["Ir", 0.005, 6.073, 20.696], ["Ir", 0.613, 4.249, 22.61], ["Ir", 5.477, 1.818, 22.61], ["Ir", 4.26, 5.466, 22.61], ["Ir", 3.045, 3.034, 22.612], ["Ir", 1.829, 0.602, 22.61], ["Ir", 2.439, 4.857, 24.527], ["Ir", 1.221, 2.428, 24.527], ["Ir", 0.005, -0.006, 24.532], ["Ir", 4.868, 3.64, 24.527], ["Ir", 3.651, 1.21, 24.527]], "upper_crystal": {"fills_the_heights_above_A": 25.488, "vectors_A": [[-2.4318, 1.2159, 0.0], [-1.2159, -2.4318, 0.0], [1.8238, 0.6079, 1.9225]], "atoms_A": [["Ir", 4.869, 3.642, 20.682]]}}, "run_times": ["r²SCAN relaxation between two leads, in our DFT code (100 atoms): 26 s on one H200.", "r²SCAN relaxation of a bicrystal and its third vector, in our DFT code, 2 runs (140 atoms): 241 to 326 s each on 32 vCPUs (Intel Xeon).", "r²SCAN relaxation between two leads, in our DFT code, 2 runs (100 to 200 atoms): 210 to 764 s each on 32 vCPUs (AMD EPYC).", "r²SCAN transmission in our DFT code, in which at least one calculation stopped for want of memory: 2,143 s on 32 vCPUs (Intel Xeon).", "r²SCAN transmission in our DFT code, 2 runs (140 to 280 atoms): 175 to 518 s each on one H100.", "PBEsol transmission in our DFT code, 3 runs (140 to 280 atoms): 1,661 to 7,766 s each on 32 vCPUs (AMD EPYC, Intel Xeon).", "LAK transmission in our DFT code, in which at least one calculation stopped for want of memory: 580 s on 32 vCPUs (AMD EPYC).", "LAK transmission in our DFT code, 2 runs (140 to 280 atoms): 201 to 624 s each on one H100.", "PBEsol+SOC transmission in our DFT code, 3 runs (140 to 280 atoms): 736 to 3,820 s each on one H100.", "r²SCAN relaxation of a bicrystal and its third vector, in our DFT code, 2 runs (70 atoms): 140 to 268 s each on 16 vCPUs (Intel Xeon, Intel Xeon 6975P-C).", "r²SCAN transmission in our DFT code (140 atoms): 2,163 s on 32 vCPUs (AMD EPYC).", "LAK transmission in our DFT code (140 atoms): 2,961 s on 32 vCPUs (AMD EPYC)."]}